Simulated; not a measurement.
{"formula": "Mn2SiO4", "space_group": "Pnma", "property": "Bader charges", "method": {"name": "r²SCAN+U (U = 1.7 eV on Mn), with Bader's analysis of the density", "program": "our DFT code", "known_error": "In our tests on over 100 crystals, our DFT code's and VASP's mean charges of an element differed by 0.01 e in the median, and by about 0.3 e at most, in perchlorates, where our DFT code's match a calculation with all the electrons."}, "notes": ["A Bader charge is not an oxidation state: in a salt it's usually smaller, and in an alloy it also counts how the atoms share the space.", "Our own script averages the atoms' charges, and gives any maximum of the density on a bond between two like atoms of a non-metal or metalloid to those atoms.", "The remaining notes are on the crystal's structure and ground state.", "In our tests on oxides of divalent Mn or Ni, the gap in r²SCAN with a U was mostly too narrow, by up to 1.8 eV.", "r²SCAN+U can choose the wrong magnetic order, or give one to a crystal that really has none."], "structure": {"cell": {"a": 10.587, "b": 6.272, "c": 4.903}, "sites": [["Mn", "4a", 0, 0, 0], ["Mn", "4c", 0.219, 0.25, 0.4862], ["Si", "4c", 0.4034, 0.25, 0.927], ["O", "4c", 0.0467, 0.25, 0.7104], ["O", "4c", 0.4063, 0.25, 0.2576], ["O", "8d", 0.164, 0.5415, 0.2867]], "relaxed_in": "r²SCAN+U (U = 1.7 eV on Mn)", "starting_structure": "a measured one from the Crystallography Open Database"}, "values": {"mean_charges_e": {"Mn": 1.56, "Si": 3.29, "O": -1.6}, "mean_basin_volumes_Å3": {"Mn": 10.4, "Si": 2.9, "O": 14.4}}, "ground_state": {"method": "r²SCAN+U", "program": "our DFT code", "energy_above_hull_meV_per_atom": 0, "magnetic_order": "antiferromagnetic"}, "run_times": {"this_property": ["Our DFT code, r²SCAN+U single point with Bader charges (28 atoms, 120 k-points, spin-polarised): 45 s on 16 vCPUs (AMD EPYC)."]}}